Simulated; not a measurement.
{"formula": "Ca3Ni8Pd", "space_group": "R-3m", "property": "electric field gradients and quadrupole couplings", "method": {"name": "r²SCAN", "program": "our DFT code", "known_error": "In our tests on 74 crystals, none a known magnet or with a U, 83 quadrupole couplings lay typically 10% from the measured ones, but small ones can be far off, and in four salts with nearly degenerate d orbitals Fe's Mössbauer splittings were mostly 1.6 to 3 times too large."}, "notes": ["The gradients are for atoms at rest. Vzz is the tensor's principal value of largest size. A coupling is the size of eQVzz/h, for the isotope's tabulated quadrupole moment Q (Stone, IAEA, INDC(NDS)-0833, 2021). A site's number counts its element's sites in the structure's order.", "The gradient at Pd is what is left of large parts that cancel. In our repeats of gradients over 0.3 × 10²¹ V/m² that passed our other checks, our DFT code's and VASP's sizes differed by over a quarter at 3 of 36 sites of Pd and 12 of 55 of Pt.", "The gradients are those of the magnetic state, whose order, uneven filling of the orbitals or slight distortion can give a site a gradient or an asymmetry that the structure's symmetry forbids. Where it makes a site's atoms differ, the largest is given. An NQR line leaves out the hyperfine field of that order, which would split it.", "The remaining notes are on the crystal's structure and ground state.", "r²SCAN can give a metal moments that are too large, or that the real one lacks, and can choose the wrong order."], "caution": "Some of these results are doubtful; see the notes after them.", "structure": {"cell": {"a": 4.956, "c": 24.833}, "sites": [["Ca", "3a", 0, 0, 0], ["Ca", "6c", 0, 0, 0.138], ["Ni", "6c", 0, 0, 0.3327], ["Ni", "18h", 0.1662, 0.8338, 0.256], ["Pd", "3b", 0, 0, 0.5]], "relaxed_in": "r²SCAN", "starting_structure": "a calculated one from the Open Quantum Materials Database"}, "values": {"sites": {"Ca1": {"Vzz_1e21_V_per_m2": 2.8, "asymmetry": 0.0, "Vzz_axis": "along c", "isotope": "43Ca", "quadrupole_coupling_size_MHz": 2.76, "highest_NQR_line_MHz": 0.592}, "Ca2": {"Vzz_1e21_V_per_m2": 0.6, "asymmetry": 0.0, "Vzz_axis": "along c", "isotope": "43Ca", "quadrupole_coupling_size_MHz": 0.592, "highest_NQR_line_MHz": 0.127}, "Ni1": {"Vzz_1e21_V_per_m2": 1.56, "asymmetry": 0.0, "isotope": "61Ni", "quadrupole_coupling_size_MHz": 6.09, "highest_NQR_line_MHz": 3.05}, "Ni2": {"Vzz_1e21_V_per_m2": -1.26, "asymmetry": 0.88, "isotope": "61Ni", "quadrupole_coupling_size_MHz": 4.95, "highest_NQR_line_MHz": 2.78}, "Pd": {"Vzz_1e21_V_per_m2": -14.5, "asymmetry": 0.0, "isotope": "105Pd", "quadrupole_coupling_size_MHz": 232, "highest_NQR_line_MHz": 69.5}}}, "ground_state": {"method": "r²SCAN", "program": "our DFT code", "energy_above_hull_meV_per_atom": 0, "magnetic_order": "ferromagnetic", "kind_of_order_is_decided_in_this_method": false}, "notes_on_the_results": {"notes": ["The gradient at Ni1 and Ni2 is less sure than the known error says. In our repeats of gradients over 0.3 × 10²¹ V/m² that passed our other checks, our DFT code's and VASP's sizes differed by over a quarter at 17 of 48 sites of Ni and 12 of 44 of Ir, against 4% of all others.", "At Ni1, Ni2 and Pd, a coarser mesh of k-points may change the gradient by up to a quarter, or by 0.04 × 10²¹ V/m² where it is small.", "Where the asymmetry is near 1, Vzz's sign and axis say little.", "The remaining notes are on the crystal's structure and ground state.", "The magnetic order is undecided, since the lowest states are too close to rank with confidence."]}, "run_times": {"this_property": ["Our DFT code, r²SCAN single point with electric field gradients, 2 runs (12 atoms, spin-polarised): 28 s (500 k-points) and 55 s (1,323 k-points) on 16 vCPUs (AMD EPYC)."]}}